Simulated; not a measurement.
{"formula": "NaTl3Cr2O8", "space_group": "P-3m1", "property": "spin–orbit splittings at the band edges", "method": {"name": "r²SCAN with spin–orbit coupling", "program": "dft", "known_error": "In our tests on 11 semiconductors with no atom heavier than tellurium, r²SCAN's split-off energies were typically 5% under the measured ones (in Carrier and Wei, arXiv:cond-mat/0403409), while its gaps are usually too narrow, and its spin splittings have had only one test against measurement (Sakano et al., arXiv:1205.3005)."}, "notes": ["The bands, and so the gap, were made self-consistent with spin–orbit coupling, with no atom moved.", "The crystal has an inversion, which with time reversal keeps every level twofold, so no band's spins are split.", "The remaining notes are on the crystal's structure and ground state.", "In a chromate or an alkali metal's vanadate, the gap in r²SCAN can be too wide, as four were by 15 to 23% in our tests."], "structure": {"cell": {"a": 5.868, "c": 7.675}, "sites": [["Na", "1a", 0, 0, 0], ["Tl", "1b", 0, 0, 0.5], ["Tl", "2d", "1/3", "2/3", 0.1715], ["Cr", "2d", "1/3", "2/3", 0.7176], ["O", "2d", "1/3", "2/3", 0.5054], ["O", "6i", 0.1805, 0.8195, 0.791]], "relaxed_in": "r²SCAN", "starting_structure": "a calculated one from the Alexandria database"}, "values": {"r²SCAN_gap_without_the_coupling_eV": 2.56, "r²SCAN_gap_with_the_coupling_eV": 2.46, "valence_top_at": "Γ", "conduction_bottom_at": "A", "valence_spin_splitting_meV": 0, "valence_spin_splitting_coefficient_α_eV_Å": 0, "conduction_spin_splitting_meV": 0, "conduction_spin_splitting_coefficient_α_eV_Å": 0}, "ground_state": {"method": "r²SCAN", "program": "dft", "energy_above_hull_meV_per_atom": 0, "magnetic_order": "none"}, "notes_on_the_results": {"notes": ["Without the coupling, neither edge is a threefold level that lies clear of the other bands, so no split-off energy is given."]}, "run_times": {"this_property": ["r²SCAN+SOC single point with band energies (14 atoms, 48 k-points, with a search for the band edges over many further k-points): 12 s on 16 vCPUs (Intel Xeon)."]}}